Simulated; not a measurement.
{"formula": "KBi2CuS4", "space_group": "Cmc2_1", "property": "point defect", "of": {"defect": "Pb on Bi's site", "site": ["Bi", "4a", 0, 0.3493, 0.2098]}, "method": {"name": "HSE06 supercell at one k-point, with the atoms held where r²SCAN left them after a search in PBEsol, and corrected for its size", "program": "VASP 6.6.1, with our DFT code for the band gap and the permittivities, and pydefect 0.10.1 for the correction", "known_error": "Only two deep acceptors' levels were checked, which were 0.06 and 0.13 eV deeper than measured; it binds localised holes less deeply than our study in r²SCAN, by up to 2 eV in the widest gaps."}, "notes": ["Spin–orbit coupling is left out, and could move a level in the 6p shell of Pb by half an eV or more, though hardly one in its 6s shell.", "Only the nearest neighbours are listed, so longer bonds may be left out.", "The remaining notes are on the crystal's structure and ground state.", "The ground state's two gaps alone don't show whether spin–orbit coupling has inverted the bands.", "r²SCAN puts Cu's and Ag's filled d levels too high, so such a compound's gap is typically 0.6 to 1.1 eV too narrow, and can close.", "With spin–orbit coupling a gap in r²SCAN is usually too narrow, unless the bands are inverted, so it needn't be nearer the real one than the gap without."], "caution": "Some of these results are doubtful; see the notes after them.", "values": {"host_band_gap_eV": 1.5, "stable_charges": [0, -1], "further_charges_may_be_stable": true, "transition_levels": [{"charges": "0/-1", "above_valence_band_eV": null, "below_conduction_band_eV": null}]}, "structure": {"cell": {"a": 4.022, "b": 13.821, "c": 14.33}, "sites": [["K", "4a", 0, 0.1112, 0], ["Bi", "4a", 0, 0.3493, 0.2098], ["Bi", "4a", 0, 0.3817, 0.827], ["Cu", "4a", 0, 0.1486, 0.5262], ["S", "4a", 0, 0.0158, 0.78], ["S", "4a", 0, 0.2546, 0.373], ["S", "4a", 0, 0.2671, 0.6431], ["S", "4a", 0, 0.4289, 0.0065]], "relaxed_in": "r²SCAN", "starting_structure": "a measured one from the Crystallography Open Database"}, "ground_state": {"method": "r²SCAN", "program": "our DFT code", "energy_above_hull_meV_per_atom": 1, "magnetic_order": "none"}, "notes_on_the_results": {"notes": ["Charges from +1 to −1 were calculated, in a supercell of 80 atoms whose images lie 12.2 Å apart. There, at one mean-value k-point, away from Γ, VASP relaxed eleven defect structures with PBEsol, and then, with r²SCAN, the best at each charge that the defect held. A relaxation stops, often at its first step in the second functional, once it is predicted to gain under 4 meV more in the first or 8 meV in the second, and that gain is counted. One that runs out of steps may have up to 50 meV left. The size correction (after Kumagai and Oba) uses a static permittivity of 30 to over 200 by axis. Of two sites it is on the one that is lowest at a charge of −1, by 0.01 eV in PBEsol. Its other charges were started only there, and on another site its levels may differ.", "VASP then ran HSE06 on three of the defect's structures and on the perfect cell, with the atoms held. Those are the states that were stable in r²SCAN or might become so, and the hybrid hasn't tested any other charge. The valence-band top is the perfect cell's highest level, moved by r²SCAN's step from its k-point to the true top, and the gap of 1.5 eV is HSE06's by our DFT code. These values leave out spin–orbit coupling, which narrows the ground state's gap by 0.58 eV.", "A carrier is widely spread in the hybrid. In so small a cell its exchange with itself and the size correction then make its level too deep, so that isn't settled. In our tests such acceptors came out 0.15 to 0.35 eV deeper than measured.", "As the Fermi level rises through the gap, the defect's charge goes from 0 to −1. (0/−1) isn't settled, and came out 0.19 eV above the valence-band top and 1.31 eV below the conduction-band bottom. No positive state was found to be stable in the gap (but no starting structure put a second hole into the first one's distortion).", "Counting from the valence-band top, the study from r²SCAN's energies, in the same gap, has (0/−1) at 0.24 eV. That study's energy at a charge of 0 isn't plain r²SCAN's, whose self-interaction tends to spread a carrier. The trapped hole's energy is taken from its orbital, as calculated in the same structure without that carrier.", "At a charge of −1, it has 6 S at 2.84 to 3.04 Å and 2 Cu at 3.27 Å, where Bi had 6 S at 2.68 to 3.11 Å and 2 Cu at 3.31 Å. At a charge of 0, with one unpaired electron and 42% of the atoms' spin on one Cu, it has 6 S at 2.85 to 3.00 Å and 2 Cu at 3.25 Å, where Bi had 6 S at 2.68 to 3.11 Å and 2 Cu at 3.31 Å.", "At a charge of 0 a carrier has a wide orbital, which in so small a cell gains up to 0.07 eV too much by exchange with itself, so it may be bound that much less."]}, "run_times": {"this_property": ["Our DFT code, r²SCAN single point (16 atoms, 24 k-points): 19 s on 4 vCPUs (AMD EPYC).", "Our DFT code, HSE06 single point (16 atoms, 40 k-points): 87 s on 32 vCPUs (AMD EPYC).", "Our DFT code, r²SCAN single point with band energies (16 atoms, 54 k-points, bands at 4 k-points): 24 s on 4 vCPUs (AMD EPYC).", "Our DFT code, r²SCAN DFPT Γ-point phonons, permittivity and Born charges with their ground state (16 atoms, 80 k-points, 363-point k-mesh for the density and further k-points of its own for the field's response): 12 s on one H100 GPU.", "Our DFT code, r²SCAN DFPT Γ-point phonons with their ground state (16 atoms, 240 k-points): 2.5 min on 16 vCPUs (AMD EPYC).", "pydefect, finite-size charge corrections, 20 runs: 2 to 3 s each on 4 vCPUs (Intel Xeon), summing to 52 s.", "Its runs, timed or not, include those on the perfect crystal, and the semilocal search for the defect's structures."]}}